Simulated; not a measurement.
{"formula": "Rb3Pb2CuCl9", "space_group": "P-3m1", "property": "band gap", "method": {"name": "HSE06, without phonons or spin–orbit coupling", "program": "The DFT code, with its own PAW data", "known_error": "In our tests on 44 magnetic insulators of 3d metals, HSE06 missed the measured gap, mostly an edge of absorption, by 0.7 eV on average, and was usually too wide."}, "notes": ["Spin–orbit coupling, which is left out, may narrow or close this gap.", "In our tests on 186 insulators with lead, it took 0.3 eV off the gap in the median, and up to 1.4.", "HSE06 with spin–orbit coupling isn't set up here for magnets.", "The remaining notes are on the crystal's structure and ground state.", "r²SCAN binds monovalent Cu in halides too weakly against divalent Cu and the metal, by 0.3 to 0.5 eV for each Cu atom in our tests against measurement. So it makes the real CuCl, CuBr and CuI unstable, and halides with less Cu too stable.", "Without a U, r²SCAN+rVV10 can turn an insulating oxide or halide with moments into a metal.", "r²SCAN+rVV10 can give a metal moments that are too large, or that the real one lacks, and can choose the wrong order."], "caution": "The crystal's structure or ground state is in some doubt; see the notes after the results.", "values": {"band_gap_eV": 1.13, "gap_type": null, "least_direct_gap_eV": null, "band_gap_with_spin_orbit_eV": null, "sizes_of_the_largest_moments_within_atomic_spheres_μB": {"Cu": 0.65}}, "structure": {"cell": {"a": 7.501, "c": 9.182}, "sites": [["Rb", "1a", 0, 0, 0], ["Rb", "2d", "1/3", "2/3", 0.3352], ["Pb", "2d", "1/3", "2/3", 0.8092], ["Cu", "1b", 0, 0, 0.5], ["Cl", "3e", 0.5, 0, 0], ["Cl", "6i", 0.152, 0.848, 0.652]], "relaxed_in": "r²SCAN+rVV10", "starting_structure": "a calculated one from the Alexandria database"}, "ground_state": {"method": "r²SCAN+rVV10", "program": "dft", "energy_above_hull_meV_per_atom": 69, "band_gap_eV": 0.0, "band_gap_with_spin_orbit_eV": 0.0, "magnetic_order": "antiferromagnetic"}, "notes_on_the_results": {"notes": ["The band edges were sought over the whole zone, but the least direct gap wasn't.", "HSE06's state is the lowest that the DFT code found in a search among other orbitals, spin states and valences, in the ground state's cell and magnetic order.", "It lies 17 meV per atom below the state that HSE06 reaches without a search, which has no gap.", "Its orbitals appear to be complex ones, which carry currents even without spin–orbit coupling, since the DFT code gave up the symmetry between k and −k for them.", "Exact exchange can favour those in a structure that is held symmetric, whereas a distortion might favour real orbitals, with another gap.", "The search can miss a lower state, and doesn't try orders of the charges or orbitals that need a larger cell.", "The gap is from a k-mesh of 9 points, and changes by under 1% on one of 32.", "The structure was relaxed as a metal's, since r²SCAN+rVV10 leaves it no gap.", "The remaining notes are on the crystal's structure and ground state.", "The Cu ions lie on a symmetry axis and, by a rough count from the net moment, may have their d level partly filled. Uniform strains that split it led to no clearly lower state, but no run started from a Jahn–Teller distortion that alternates from ion to ion. So r²SCAN+rVV10 could have missed a gap that needs such a distortion, or an order of the orbitals or charges.", "The ground state's Fermi level lies about 0.3 eV below a gap of about 2.6 eV, with 2 holes between them for every 30 atoms."]}, "run_times": {"this_property": ["HSE06 single point (30 atoms, 9 k-points, spin-polarised): 25 s on 16 vCPUs (Intel Xeon).", "HSE06 search for a lower state of the electrons (30 atoms, 9 k-points, spin-polarised): 14 min on 16 vCPUs (Intel Xeon).", "HSE06 single point with a search for the band edges (30 atoms, 9 k-points, spin-polarised): 31 min on 16 vCPUs (Intel Xeon).", "HSE06 single point with a search for the band edges, on a denser k-mesh (30 atoms, 32 k-points, spin-polarised): 28 min on 16 vCPUs (Intel Xeon).", "Together these used 20 vCPU-hours."]}}